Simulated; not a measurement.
{"formula": "TlVF2", "space_group": "R-3m", "property": "orbital make-up of the electronic states", "method": {"name": "r²SCAN+U+rVV10 (U = 1 eV on V), with Löwdin's projections of the states", "program": "our DFT code", "known_error": "In our tests on eleven compounds of Cr to Ni, VASP's U, which acts on other orbitals than our DFT code's, gave the d states 1 to 9 points more of the valence edge, in one made the lowest empty state another band's, and moved the d states' centre up by up to 0.4 eV and the anion's p down by up to 0.6 in the five where those were compared, while another choice of orbitals often changes a share by 10 to 60% of itself."}, "notes": ["Our DFT code projects the states on free atoms' orbitals, made orthogonal by Löwdin's method, and our own script averages over energy, so counts and shares are approximate.", "A shell's centre is the mean energy of the middle 80% of its filled states, over all its element's atoms, and its marks are the means around their 10% and 90% points. Its count includes its share of the bonds, so a formally empty shell has one too.", "What a shell has below the lowest energy that is counted, as in the 2s bands of N, O and F, is left out, so its count can be short.", "Energies are from the Fermi level, and states are counted down to −12 eV, or −17 for Tl 6s. A shell may have gaps between its marks, so its centre is a mean and needn't be a level. Weight in a distant band can pull a mark far out, and the centre too.", "The U lowers the filled states of the shell that it acts on and raises the empty ones, so these figures depend on its size.", "Densities of states are of both spins, and are converged to about 5%, except beside narrow peaks and in dips. Those at the Fermi level are averaged over about 0.1 eV, so beside a steep edge they take in its tail.", "The rest of the states lies in shells that aren't named, such as most elements' outer s, or in no orbital, as between the atoms. Most metals' empty p shells aren't projected on, so their neighbours' counts and shares take in part of that weight.", "These states are calculated without spin–orbit coupling, which would split Tl 6p.", "The remaining notes are on the crystal's structure and ground state.", "r²SCAN+U+rVV10 can choose the wrong magnetic order, or give one to a crystal that really has none."], "caution": "The crystal's structure or ground state is in some doubt; see the notes after the results.", "values": {"filled_shells": {"Tl 6s": {"electrons_per_atom": 1.6, "centre_eV": -5.91, "lower_mark_eV": -8.8, "upper_mark_eV": -3.4}, "Tl 6p": {"electrons_per_atom": 1.4, "centre_eV": -2.88, "lower_mark_eV": -8.2, "upper_mark_eV": -0.2}, "V 3d": {"electrons_per_atom": 3.4, "centre_eV": -2.7, "lower_mark_eV": -8.5, "upper_mark_eV": -2.0}, "F 2p": {"electrons_per_atom": 5.6, "centre_eV": -8.27, "lower_mark_eV": -9.2, "upper_mark_eV": -7.3}}, "states_at_the_fermi_level_per_eV_per_atom": 0.2, "mean_states_per_eV_per_atom_in_ranges_from_the_fermi_level": {"−1.5 to 0 eV": 0.15, "−0.3 to 0 eV": 0.22, "0 to 0.3 eV": 0.18, "0 to 1.5 eV": 0.18}, "shares_at_the_fermi_level_percent": {"Tl 6p": 81, "Tl 6s": 10, "V 3d": 2, "F 2p": 2, "the rest": 5}, "states_at_the_fermi_level_per_eV_per_atom_of_its_element": {"Tl 6s": 0.083, "Tl 6p": 0.65, "V 3d": 0.015, "F 2p": 0.007}}, "structure": {"cell": {"a": 3.263, "c": 24.228}, "sites": [["Tl", "3a", 0, 0, 0], ["V", "3b", 0, 0, 0.5], ["F", "6c", 0, 0, 0.1282]], "relaxed_in": "r²SCAN+U+rVV10 (U = 1 eV on V)", "starting_structure": "a calculated one from the Alexandria database"}, "ground_state": {"method": "r²SCAN+U+rVV10", "program": "our DFT code", "energy_above_hull_meV_per_atom": 195, "magnetic_order": "antiferromagnetic", "kind_of_order_is_decided_in_this_method": false}, "notes_on_the_results": {"notes": ["Within 1.5 eV of the Fermi level the density of states, per eV and atom and averaged over about 0.1 eV, is highest (0.22) at −0.15 eV. Within 1.5 eV of the Fermi level it is lowest (0.079) at the lower end of that range.", "The remaining notes are on the crystal's structure and ground state.", "The crystal's strongest bonds, judged by their lengths, formed layers before its relaxation, and now form a three-dimensional network.", "The magnetic order is undecided, since the lowest states are too close to rank with confidence.", "In its magnetic order, a distortion strains the crystal by up to 0.7% and shifts atoms by up to 0.01 Å, which is averaged out in the structure that is given.", "The electrons with a U may settle in several states, and this is the lowest that a search found in this cell.", "The crystal comes out as a metal with its U, which suits insulators: a U favours moments, and an order of charges or orbitals that would open a gap can be missed."]}, "run_times": {"this_property": ["Our DFT code, r²SCAN+U+rVV10 single point with density of states (8 atoms, 385 k-points, 1,920-point k-mesh for the density of states, spin-polarised): 98 s on 16 vCPUs (Intel Xeon)."]}}